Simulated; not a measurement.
{"formula": "VFeSb", "space_group": "F-43m", "property": "Mössbauer parameters", "of": {"nucleus": "121Sb"}, "method": {"name": "r²SCAN", "program": "dft", "known_error": "In our tests its isomer shifts missed 16 measured ones by 0.5 mm/s on average, and its quadrupole couplings missed 83 measured ones of various elements, three of them Sb's, by 10% in the median."}, "notes": ["The parameters are for atoms at rest. Velocities are for the γ ray of 37.13 keV.", "The hyperfine field rests on the calculated magnetic order, leaves out its orbital and dipolar parts, and isn't given as a value. At Sb in Pd₂MnSb it was 15% too large (Phys. Rev. C 13, OSTI 7362589).", "The isomer shift is against InSb, from the density at the nucleus by a straight line that is fitted to the measured shifts of 16 sites. In our tests that line put InSb itself at +0.47 mm/s, and not at zero. How well it ranks similar crystals hasn't been tested.", "The values leave out spin–orbit coupling.", "The remaining notes are on the crystal's structure and ground state.", "r²SCAN puts the magnetic metals Cr, Fe and Co too low in energy beside many of their compounds, so one that has been made can seem unstable, most of all where that element is among its competing phases.", "r²SCAN can give a metal moments that are too large, or that the real one lacks, and can choose the wrong order.", "r²SCAN's large moments on V made several metals' volumes over 5% too large in our tests."], "caution": "The crystal's structure or ground state is in some doubt; see the notes after the results.", "structure": {"cell": {"a": 5.856}, "sites": [["V", "4a", 0, 0, 0], ["Fe", "4c", 0.25, 0.25, 0.25], ["Sb", "4b", 0.5, 0.5, 0.5]], "relaxed_in": "r²SCAN", "starting_structure": "a calculated one from the Materials Project"}, "values": {"sites": {"Sb": {"isomer_shift_mm_per_s": 2.99, "quadrupole_coupling_mm_per_s": 0, "contact_hyperfine_field_T": null}}}, "ground_state": {"method": "r²SCAN", "program": "dft", "energy_above_hull_meV_per_atom": 66, "magnetic_order": "ferrimagnetic"}, "notes_on_the_results": {"notes": ["At Sb the calculation gives a contact hyperfine field of +18.2 T, counted as positive along the crystal's net spin moment.", "By Löwdin's projections, Sb's valence shell holds 1.55 s and 3.87 p electrons. These counts move charge from anions to cations, so they compare only between sites with like neighbours, and to about 0.03 electron. In a few test crystals an s electron was worth about −19 mm/s of shift, and a p electron +1.", "The remaining notes are on the crystal's structure and ground state.", "Learned potentials relaxed some other structures of this formula and put them higher, and DFT didn't calculate them, so one may still be lower."]}, "run_times": {"this_property": ["r²SCAN single point with electric field gradients (3 atoms, 27×27×27 k-mesh, spin-polarised): 46 s on 16 vCPUs (AMD EPYC).", "r²SCAN single point with electric field gradients (3 atoms, 20×20×20 k-mesh, spin-polarised): 87 s on 4 vCPUs (AMD EPYC).", "r²SCAN single point (3 atoms, 16×16×16 k-mesh, spin-polarised): 48 s on 4 vCPUs (AMD EPYC).", "Together these used 21 vCPU-minutes."]}}